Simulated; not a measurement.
{"formula": "Li2CdGeO4", "space_group": "Pmn2_1", "property": "Seebeck coefficient against doping and temperature", "of": {"carriers": "electrons"}, "method": {"name": "Boltzmann equation at a constant relaxation time, on HSE06's bands with spin–orbit coupling, as our own script fitted them to its levels and r²SCAN's", "program": "The DFT code and BoltzTraP2 26.3.1", "known_error": "In our only tests with gaps over 1 eV in r²SCAN, on three oxides and TiCoSb, whose gaps reach 2.2 eV, it fell short of all 14 measured coefficients, typically by a third."}, "notes": ["BoltzTraP2 interpolated the bands from 241 k-points that symmetry leaves distinct, and misses further points near the edges by about 1 meV.", "Each mass is that of one parabolic band with as many electrons and the same conductivity or Seebeck coefficient.", "The values without an axis are for grains of all orientations side by side.", "While one sign of carrier conducts, the coefficient depends on how the relaxation time changes with energy, and not on its length. The second set of values has scattering in proportion to the density of states, which in doped crystals missed measurements by more, nearly always falling short, and sometimes had the wrong sign.", "The highest power factor is sought among the dopings of 10¹⁷ to 10²¹ per cm³ that give the coefficient the carriers' own sign, and leave the Fermi level within 0.5 eV of the gap.", "Doping only moves the Fermi level in the static crystal's bands, which is crude at 10²¹ per cm³. Phonon drag and polarons are left out, and whether the crystal can be so doped or so heated isn't calculated.", "The remaining notes are on the crystal's structure and ground state.", "The gap in r²SCAN is typically 20 to 30% too narrow, by our tests."], "caution": "Some of these results are doubtful; see the notes after them.", "values": {"net_doping_per_cm3": [1e+18, 1e+19, 1e+20, 1e+21], "seebeck_coefficient_microvolt_per_K": {"300 K": [-368, -181, -53, null], "600 K": [-458, -264, -100, null], "900 K": [-512, -316, -139, null]}, "seebeck_coefficient_with_scattering_by_density_of_states_microvolt_per_K": {"300 K": [-319, -141, -33, null], "600 K": [-410, -218, -67, null], "900 K": [-462, -267, -97, null]}, "seebeck_coefficient_by_axis_microvolt_per_K": {"a": {"300 K": [-368, -181, -53, null], "600 K": [-458, -264, -100, null], "900 K": [-512, -316, -138, null]}, "b": {"300 K": [-369, -181, -53, null], "600 K": [-458, -264, -100, null], "900 K": [-512, -316, -139, null]}, "c": {"300 K": [-368, -182, -54, null], "600 K": [-459, -265, -101, null], "900 K": [-513, -317, -139, null]}}, "conductivity_over_relaxation_time_1e18_per_ohm_m_s": {"300 K": [0.074, 0.73, 6.9, null], "600 K": [0.071, 0.71, 6.8, null], "900 K": [0.069, 0.69, 6.7, null]}, "conductivity_over_relaxation_time_by_axis_1e18_per_ohm_m_s": {"a": {"300 K": [0.083, 0.82, 7.7, null], "600 K": [0.08, 0.8, 7.6, null], "900 K": [0.078, 0.78, 7.4, null]}, "b": {"300 K": [0.067, 0.66, 6.2, null], "600 K": [0.065, 0.65, 6.2, null], "900 K": [0.063, 0.63, 6.0, null]}, "c": {"300 K": [0.071, 0.7, 6.7, null], "600 K": [0.069, 0.69, 6.6, null], "900 K": [0.067, 0.67, 6.5, null]}}, "fermi_level_above_the_conduction_band_bottom_eV": {"300 K": [-0.04, 0.03, 0.2, null], "600 K": [-0.15, -0.02, 0.19, null], "900 K": [-0.27, -0.08, 0.17, null]}, "conductivity_mass_in_electron_masses": {"300 K": [0.38, 0.39, 0.41, null], "600 K": [0.39, 0.4, 0.42, null], "900 K": [0.41, 0.41, 0.42, null]}, "seebeck_mass_in_electron_masses": {"300 K": [0.38, 0.38, 0.39, null], "600 K": [0.38, 0.38, 0.39, null], "900 K": [0.39, 0.39, 0.39, null]}, "highest_power_factor_over_relaxation_time_1e10_W_per_m_K2_s": {"300 K": 2.6, "600 K": 7.1, "900 K": 13}, "doping_at_that_power_factor_per_cm3": {"300 K": 2e+19, "600 K": 6e+19, "900 K": 1e+20}, "seebeck_coefficient_at_that_power_factor_microvolt_per_K": {"300 K": -130, "600 K": -132, "900 K": -136}, "gap_of_these_bands_eV": 4.18}, "structure": {"cell": {"a": 6.656, "b": 5.436, "c": 5.13}, "sites": [["Li", "4b", 0.25, 0.1705, 0], ["Cd", "2a", 0, 0.6834, 0.0039], ["Ge", "2a", 0, 0.3143, 0.4935], ["O", "2a", 0, 0.2957, 0.1507], ["O", "2a", 0, 0.6315, 0.5733], ["O", "4b", 0.2124, 0.1649, 0.6222]], "relaxed_in": "r²SCAN", "starting_structure": "a measured one from the Crystallography Open Database"}, "ground_state": {"method": "r²SCAN", "program": "dft", "energy_above_hull_meV_per_atom": 0, "magnetic_order": "none"}, "notes_on_the_results": {"notes": ["The bands are r²SCAN's, corrected by a fit to HSE06's own levels at 40 k-points. Near the edges the fit misses a point that is left out of it by about 5 meV, on average.", "The bands have a gap of 4.18 eV, against a gap of 3.09 eV in r²SCAN with spin–orbit coupling.", "Within 0.3 eV of their bottom, the conduction bands have minima at Γ (one valley).", "A null Seebeck coefficient at one doping is where the Fermi level would lie over 0.5 eV beyond the gap, which wasn't calculated."]}, "run_times": {"this_property": ["r²SCAN+SOC single point with band energies, 5 runs (16 atoms, 54 k-points): from 12 s (bands at 10 k-points) to 28 s (bands at 73 k-points) on 16 vCPUs (AMD EPYC), summing to 1.7 min.", "Gaussian-process model of a hybrid's correction to the bands, 3 runs: 3 s each on 4 vCPUs (AMD EPYC), summing to 9 s.", "HSE06+SOC single point with band energies, 2 runs (16 atoms, 24 k-points, light settings): 99 s (bands at 12 k-points) and 2.6 min (bands at 18 k-points) on 16 vCPUs (AMD EPYC).", "BoltzTraP2, band interpolation and Boltzmann transport (16 atoms, 26 bands, 241 irreducible k-points): 12 s on 4 vCPUs (AMD EPYC).", "BoltzTraP2, band interpolation and search for valleys (16 atoms, 26 bands, 241 irreducible k-points): 4 s on 4 vCPUs (AMD EPYC).", "Together these used 96 vCPU-minutes."]}}